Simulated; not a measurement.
{"property": "binding energies and charge levels of a defect pair", "host": "zinc-blende InP", "formula": "InP", "space_group": "F-43m", "defect": "N on a site of P next to N on a site of P", "symbol": "N_P–N_P", "method": "The defects' values and the gaps are calculated by DFT, and not measured. The main ones are the hybrid HSE06's, with r²SCAN's beside them where those were obtained. The program is the DFT code, a plane-wave PAW code, at 420 eV, with one mean-value k-point in each supercell. In every functional the cell is held at r²SCAN's lattice, and the host's sites and the distances between them are r²SCAN's. At each charge r²SCAN relaxed many starts in the small cell (sites, bonds made or broken, spins and random moves), and the best of those in the main cell. HSE06 then relaxed the best few at the charges that might be stable, with further starts where a carrier might settle on one atom. In the main cell the lowest states' energies add r²SCAN's change from that k-point to a 2×2×2 mesh. Charged cells have Kumagai and Oba's correction (Phys. Rev. B 89, 195205), by our own code, with the static permittivity. Band edges are the perfect crystal's in the same functional, a hybrid's from a coarse mesh plus r²SCAN's change to a fine one, and they aren't shifted to the measured gap. As a check of the size, r²SCAN's lowest structures were relaxed again in the large cell. There is no spin–orbit coupling, dispersion term or vibrational energy. Each run's spin is collinear and fixed. Open shells with no net spin were tried only on dangling bonds in a covalent crystal, or where some moments had turned over by themselves. Holes on separate anions were mostly tried only with parallel spins, so their net spin is undecided.", "known_error": "Against 60 measured levels of pairs, most of them in Si and none a deep one in an oxide, this method's HSE06 missed by 0.09 eV on average and by at most 0.42, so close levels or spins may be in the wrong order, and 14 of the 60 came out metastable or at or beyond a band's edge. Against 18 measured binding energies HSE06 missed by 0.21 eV on average and by at most 0.74, nearly always binding too strongly. Other functionals' values weren't checked against measurements. Levels in wide-gap oxides and nitrides are probably less sure, since they move with the share of exact exchange. The large cell moved about 95% of r²SCAN's levels and bindings by 0.09 eV or less, though it tends to move a layered host's further. Searching 61 defects again, with three times the random moves, found a lower state in HSE06 for 5 of them, by 0.2 to 0.5 eV, and at 7 of 183 stable charges.", "definitions": "The two parts are nearest neighbours of their kinds of site, and an interstitial lies beside its partner or on an atom beside it. A binding energy is the separate parts' energy less the pair's, so it's positive where they attract. At a fixed charge the parts share it in the cheapest way that their counted states allow, which may leave a hole (h⁺) or an electron (e⁻) to the crystal. At a given Fermi level each has its own stable charge, and electrons come and go at that level. A neutral defect is the lowest of its neutral state and its charged ones with their carriers given to the crystal, at the band's edge or self-trapped. Each charge has the lowest sites, shape and spin that were found for it, so a level may join states on unlike sites. Levels are thermodynamic. Stable charges, structures and unlabelled values are HSE06's. A level at or just beyond an edge is of a localised state, and may lie inside the real gap, above all where HSE06's is too narrow. Another functional's values are for the same charges, from its own valence band, and may lie outside its own gap. They're left out where no such state was obtained in it, or its lowest isn't counted. A state isn't counted if a carrier has over 30% of its weight spread on the far half of the atoms, so shallow, hydrogen-like levels are missing, and such a donor or acceptor shows as charged across the gap. Nor is one in which the host breaks down at an extreme charge, by joining its anions with more holes than the parts bring or by further atoms leaving their sites, though most that have a milder charge's shape do count, as do most pairs with v_O at +2. Such states weren't searched in full. A state's energy is its cell's less the perfect cell's, with its electrons exchanged at the valence band's top and no reservoir for its atoms. Its nearest atoms are in Å from its middle. An atom's moment is the spin in its share of the cell, which can be a neighbour's dangling bond's. A small v is a vacancy.", "notes_with_values_in_HSE06_unless_they_name_another_method": [], "band_gap_eV": {"HSE06": 1.35, "r2SCAN": 1.03}, "binding_energies": {"at_fixed_charge": [{"reaction": "N_P(0) + N_P(0) → N_P–N_P(0)", "binding_eV": {"HSE06": -0.12, "r2SCAN": -0.12, "r2SCAN_in_the_large_cell": -0.1}}], "by_fermi_level_in_HSE06": [{"fermi_level": "the valence band's top", "reaction": "N_P(0) + N_P(0) → N_P–N_P(0)", "binding_eV": {"HSE06": -0.12}}, {"fermi_level": "mid-gap", "reaction": "N_P(0) + N_P(0) → N_P–N_P(0)", "binding_eV": {"HSE06": -0.12}}, {"fermi_level": "the conduction band's bottom", "reaction": "N_P(0) + N_P(0) → N_P–N_P(0)", "binding_eV": {"HSE06": -0.12}}], "between_neutral_defects_in_HSE06": {"binding_eV": {"HSE06": -0.12}, "with_their_carriers_in_the_crystal": []}, "further_apart_in_r2SCAN": {"charge": 0, "about": "Some pairings beyond nearest neighbours, on the nearest pair's kinds of site, each relaxed once at its spin, with no search. A negative energy means that it's bound more strongly.", "pairings": [{"sites_apart_Å": 5.91, "energy_above_the_nearest_pair_eV": {"r2SCAN": -0.11}}]}}, "stable_charges_in_HSE06": [0], "charge_transition_levels": [], "parts_alone": {"N_P": {"stable_charges_in_HSE06": [0], "charge_transition_levels": []}}, "states": [{"method": "HSE06, with r²SCAN's change to the finer mesh in its energy", "charge": 0, "stable_for_fermi_levels_eV": [0.0, 1.35], "net_spin_μB": 0, "structure": "One N lies on a 4-fold site of P, with 4 In at 2.24 to 2.30 Å. One N lies on a 4-fold site of P, with 4 In at 2.24 to 2.30 Å. Those two atoms are 3.96 Å apart.", "energy_eV": {"HSE06": 748.179}, "of_which_Kumagai_Oba_correction_eV": 0, "nearest_atoms": ["N -1.40 0.00 1.40", "N 1.40 0.00 -1.40", "In -0.17 -1.29 2.76", "In 0.17 -1.29 -2.76", "In 2.76 -1.29 -0.17", "In -2.76 -1.29 0.17", "In 2.71 1.30 -2.71", "In -2.71 1.30 2.71", "In 0.00 1.16 0.00"]}, {"method": "HSE06, with r²SCAN's change to the finer mesh in its energy", "charge": -1, "stable_for_fermi_levels_eV": null, "net_spin_μB": 1, "structure": "One N lies on a 4-fold site of P, with 4 In at 2.23 to 2.30 Å. One N lies on a 4-fold site of P, with 4 In at 2.22 to 2.30 Å. Those two atoms are 4.02 Å apart. Its largest moments, in μB, are 0.10 on In.", "energy_eV": {"HSE06": 749.811}, "of_which_Kumagai_Oba_correction_eV": 0.119}, {"method": "HSE06, with r²SCAN's change to the finer mesh in its energy", "charge": -2, "stable_for_fermi_levels_eV": null, "net_spin_μB": 0, "structure": "One N lies on a 4-fold site of P, with 4 In at 2.22 to 2.30 Å. One N lies on a 4-fold site of P, with 4 In at 2.21 to 2.31 Å. Those two atoms are 4.07 Å apart.", "energy_eV": {"HSE06": 751.639}, "of_which_Kumagai_Oba_correction_eV": 0.375}], "search": {"charges_tried": [-2, -1, 0, 1, 2], "r2SCAN_relaxations_in_the_small_cell": 239, "r2SCAN_relaxations_in_the_main_cell": 14, "HSE06_relaxations": 4}, "host_crystal": {"lattice": "relaxed in r²SCAN", "primitive_cell_Å": ["2.9536 -2.9536 0.0000", "-2.9536 0.0000 -2.9536", "2.9536 2.9536 0.0000"], "atoms_Å": ["In 0.0000 0.0000 0.0000", "P 1.4768 -1.4768 -1.4768"], "static_permittivity_in_r2SCAN_xx_yy_zz": [12.7, 12.7, 12.7], "supercells": {"small": {"atoms": 64, "nearest_image_Å": 11.8}, "main": {"atoms": 216, "nearest_image_Å": 17.7, "matrix": [[-3, -6, -3], [-3, 0, 3], [-3, 0, -3]], "k_point": [0.23, -0.23, -0.25]}, "large": {"atoms": 512, "nearest_image_Å": 23.6}}}, "run_times": ["search of many r²SCAN relaxations, four at a time, in the small cell, 6 runs (64 atoms): 666 to 1,874 s each on 16 vCPUs (AMD EPYC, Intel Xeon).", "r²SCAN relaxation, in the main cell, 16 runs: 4 to 15 s each on one H100.", "HSE06 band edges, in the primitive cell (2 atoms): 10 s on 32 vCPUs (AMD EPYC).", "r²SCAN band edges, in the primitive cell, 2 runs (2 atoms): 5 to 24 s each on 32 vCPUs (AMD EPYC).", "HSE06 relaxation, in the main cell, 5 runs: 12 to 30 s each on one H100.", "r²SCAN single point, in the main cell on 2×2×2 k-points, 11 runs: 8 to 16 s each on one H100.", "r²SCAN single point, in the main cell, 3 runs: 4 to 6 s each on one H100.", "r²SCAN relaxation, in the large cell, 2 runs: 12 to 15 s each on one H100."]}